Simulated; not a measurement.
{"formula": "WSe2", "space_group": "P6_3/mmc", "property": "the optical frequencies, with the atoms that move in each", "method": {"name": "lattice dynamics at Γ, starting from the crystal as relaxed in BLYP", "program": "our DFT code", "run_in": "BLYP", "as_run": ["Our DFT code calculated the vibrations at Γ by perturbation theory in BLYP, for the relaxed crystal."], "in_general": "The harmonic frequencies at the zone centre of the primitive cell are calculated in the ground state's own method and magnetic order, for a metal or an insulator. They leave out the longitudinal shift, anharmonicity and the rest of the zone, so they can't show that a crystal is stable. Against 15 or more crystals' measurements, r²SCAN's and HSE06's highest frequency was typically 2 or 3% off, more if soft. Our DFT code gives the force constants, or VASP the forces on displaced atoms, from which our own scripts take them. The scripts impose the crystal's symmetry and the acoustic sum rule, and find the modes."}, "notes": ["Our DFT code calculated the vibrations at Γ by perturbation theory in BLYP, for the relaxed crystal."], "caution": "Some of these results are doubtful; see the notes after them.", "structure": {"cell": {"a": 3.409, "c": 25.776}, "sites": [["W", "2c", "1/3", "2/3", 0.25], ["Se", "4f", "1/3", "2/3", 0.685]], "relaxed_in": "BLYP", "starting_structure": "a measured one from the Crystallography Open Database"}, "values": {"lowest_optical_vibration_at_Γ_in_cm⁻¹": 0, "highest_vibration_at_Γ_without_the_longitudinal_shift_in_cm⁻¹": 281}, "notes_on_the_results": {"notes": ["Optical vibrations at Γ in cm⁻¹, each with the element that has the largest share of its kinetic energy: 0 (×2, 54% W), 0 (54% W), 159 (×2, 100% Se), 159 (×2, 100% Se), 225 (×2, 54% Se), 225 (×2, 54% Se), 232 (100% Se), 232 (100% Se), 281 (54% Se), 281 (54% Se). In a polar crystal these are the transverse frequencies.", "The lowest frequency is too near zero to tell whether the crystal would distort, since for such a vibration a real one under 20 cm⁻¹ can't be told from an imaginary one.", "With an imaginary vibration, no element's frequency in step with its copies is given, nor the root mean square of all."], "on_the_method": {"caveats": ["The lowest frequency is too near zero to tell whether the crystal would distort, since for such a vibration a real one under 20 cm⁻¹ can't be told from an imaginary one.", "Its layers, chains or molecules are all but unbound in this functional, so its volume probably depends on where the relaxation stopped."]}}, "run_times": {"this_calculation": ["Our DFT code, BLYP DFPT Γ-point phonons with their ground state, 2 runs (6 atoms, cell with vacuum): 27 s (162 k-points) and 27 s (450 k-points) on 16 vCPUs (AMD EPYC)."]}}